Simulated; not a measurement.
{"formula": "C16H17NO4SZn", "space_group": "P2_1", "property": "relaxed structure and formation energy", "method": {"name": "r²SCAN+rVV10", "program": "dft", "known_error": "On molecular and organic crystals with hydrogen in our tests, none with a Hubbard U, it put 14 formation energies 0.1 eV per atom below their measured enthalpies, and made volumes 5% too small, on average. Its competing phases and elements may have used any of our builds. Put on one zero, their energies agreed within 0.13 meV per atom in nine of ten, but about one magnetic run in fifty ended in another state."}, "notes": ["The hull is built from a list of measured and predicted phases of these elements, in the same method. Most of those were relaxed by a learned potential and then loosely by DFT, which in a few left the potential's cell as it was.", "The formation energy leaves out zero-point energy, which matters with so much hydrogen.", "An organic compound can lie far above the hull and still keep, since its bonds change only over high barriers.", "The groups are judged by their atoms' distances, and leave out bonds to metals.", "A label such as H1 counts that element's sites, in the structure's order.", "The formation energy is relative to N₂ molecules, H₂ molecules, hcp Zn, graphite, O₂ molecules and orthorhombic S₈.", "Our list of phases has no other structure of this formula, so none was compared.", "The gap in r²SCAN+rVV10 is typically 20 to 30% too narrow, by our tests."], "values": {"formation_energy_eV_per_atom": -0.262, "energy_above_hull_meV_per_atom": 194, "cohesive_energy_eV_per_atom": 4.86, "band_gap_eV": 2.51, "gap_is_direct": false, "least_direct_gap_eV": 2.54, "density_g_per_cm3": 1.63, "volume_Å3_per_atom": 9.8, "magnetic_order": "none", "covalent_groups_of_non_metals_per_formula_unit": {"C14H11NO3": 1, "C2H6OS": 1}, "dimensions_of_bonding": 1, "is_polar": true, "nearest_neighbours_Å": {"H–C": 1.08, "C–O": 1.25, "N–C": 1.3, "C–C": 1.36, "O–S": 1.53, "Zn–O": 1.95}, "neighbours": {"N": "2 C at 1.30 and 1.45 Å (117° apart) and 1 Zn at 1.99 Å", "H1, H2, H3, H4, H5, H6, H7, H8, H9, H10, H11, H12, H13, H14, H15, H16 and H17": "1 C at 1.08 to 1.09 Å", "Zn": "4 O at 1.95 to 2.18 Å and 1 N at 1.99 Å", "C1": "1 H at 1.09 Å, 1 N at 1.30 Å and 1 C at 1.43 Å (N–C–C 127°)", "C2, C4, C9, C13, C14 and C15": "1 H at 1.08 to 1.09 Å and 2 C at 1.36 to 1.43 Å (C–C–C 119 to 122°)", "C3": "2 O at 1.25 and 1.27 Å (125° apart) and 1 C at 1.53 Å", "C5": "1 H at 1.09 Å, 1 N at 1.45 Å and 2 C at 1.53 Å", "C6, C7 and C12": "3 C at 1.41 to 1.45 Å", "C8 and C16": "3 H at 1.09 Å and 1 S at 1.79 Å", "C10": "3 H at 1.09 Å and 1 C at 1.53 Å", "C11": "1 O at 1.29 Å and 2 C at 1.43 Å", "O1, O2 and O3": "1 C at 1.25 to 1.29 Å and 1 Zn at 1.95 to 2.18 Å (C–O–Zn 113 to 127°)", "O4": "1 S at 1.53 Å and 1 Zn at 2.04 Å (S–O–Zn 131°)", "S": "1 O at 1.53 Å and 2 C at 1.79 Å"}, "lowest_mixture_of_other_formulas": [{"formula": "C", "share_of_atoms": 0.362}, {"formula": "H2O", "space_group": "R-3", "share_of_atoms": 0.225, "formation_energy_eV_per_atom": -1.067, "structure_is_from": "the Materials Project"}, {"formula": "CH4", "space_group": "I-43m", "share_of_atoms": 0.188, "formation_energy_eV_per_atom": -0.258, "structure_is_from": "the Materials Project"}, {"formula": "NH3·H2O", "space_group": "Pbca", "share_of_atoms": 0.175, "formation_energy_eV_per_atom": -0.675}, {"formula": "ZnS", "space_group": "F-43m", "share_of_atoms": 0.05, "formation_energy_eV_per_atom": -0.973, "structure_is_from": "the Materials Project"}], "energy_above_that_mixture_meV_per_atom": 194}, "structure": {"cell": {"a": 9.503, "b": 7.559, "c": 11.45, "beta": 107.6}, "sites": [["N", "2a", 0.0227, -0.001, 0.281], ["H", "2a", -0.0189, 0.092, 0.9433], ["H", "2a", 0.0336, 0.5643, 0.8993], ["H", "2a", 0.0252, 0.1445, 0.7495], ["H", "2a", 0.1335, 0.7034, 0.7745], ["H", "2a", 0.1371, 0.4017, 0.4379], ["H", "2a", 0.1689, 0.3029, 0.3056], ["H", "2a", 0.2246, 0.3528, 0.6846], ["H", "2a", 0.2541, 0.0414, 0.7105], ["H", "2a", 0.2481, 0.515, 0.3623], ["H", "2a", 0.2641, 0.418, 0.8393], ["H", "2a", 0.3411, 0.5382, 0.7404], ["H", "2a", 0.4362, 0.8667, 0.8708], ["H", "2a", 0.3975, 0.1603, 0.2998], ["H", "2a", 0.4278, 0.6745, 0.5814], ["H", "2a", 0.4814, 0.6698, 0.2697], ["H", "2a", 0.5108, 0.7238, 0.0663], ["H", "2a", 0.4942, 0.3688, 0.3386], ["Zn", "2a", 0.168, 0.9346, 0.4403], ["C", "2a", 0.0479, 0.9971, 0.1757], ["C", "2a", 0.0824, 0.0414, 0.9314], ["C", "2a", 0.0849, 0.6615, 0.5833], ["C", "2a", 0.1069, 0.0728, 0.8204], ["C", "2a", 0.1096, 0.5896, 0.7124], ["C", "2a", 0.1712, 0.9209, 0.1479], ["C", "2a", 0.1861, 0.9488, 0.0268], ["C", "2a", 0.2156, 0.3845, 0.3865], ["C", "2a", 0.2364, 0.0147, 0.7978], ["C", "2a", 0.2437, 0.4669, 0.746], ["C", "2a", 0.2809, 0.8212, 0.2369], ["C", "2a", 0.3134, 0.8818, 0], ["C", "2a", 0.3367, 0.9182, 0.8866], ["C", "2a", 0.4006, 0.7469, 0.2014], ["C", "2a", 0.4166, 0.778, 0.0892], ["C", "2a", 0.4692, 0.2416, 0.3726], ["O", "2a", 0.0256, 0.1137, 0.5019], ["O", "2a", 0.1843, 0.7662, 0.5726], ["O", "2a", 0.279, 0.7931, 0.3474], ["O", "2a", 0.3368, 0.1028, 0.5235], ["S", "2a", 0.3786, 0.2846, 0.4855]], "relaxed_in": "r²SCAN+rVV10", "before_relaxation": {"source": "a measured one from the Crystallography Open Database", "space_group": "P2_1", "cell": {"a": 9.676, "b": 7.651, "c": 11.715, "beta": 106.26}, "sites": [["N", "2a", 0.0212, 0, 0.2854], ["H", "2a", 0.002, 0.0838, 0.9584], ["H", "2a", 0.0222, 0.5489, 0.8802], ["H", "2a", 0.04, 0.1283, 0.7757], ["H", "2a", 0.1324, 0.6833, 0.7651], ["H", "2a", 0.1501, 0.4017, 0.4202], ["H", "2a", 0.1852, 0.3064, 0.3132], ["H", "2a", 0.2121, 0.3617, 0.6818], ["H", "2a", 0.2504, 0.0305, 0.7387], ["H", "2a", 0.2508, 0.4913, 0.3534], ["H", "2a", 0.2578, 0.4227, 0.8149], ["H", "2a", 0.3192, 0.5184, 0.7212], ["H", "2a", 0.4131, 0.8752, 0.8791], ["H", "2a", 0.4161, 0.1626, 0.3143], ["H", "2a", 0.4395, 0.6795, 0.5839], ["H", "2a", 0.4628, 0.6878, 0.2595], ["H", "2a", 0.489, 0.7371, 0.0756], ["H", "2a", 0.493, 0.3444, 0.3418], ["Zn", "2a", 0.1636, 0.9357, 0.4408], ["C", "2a", 0.0465, 0.997, 0.1825], ["C", "2a", 0.0858, 0.0411, 0.9443], ["C", "2a", 0.0859, 0.6626, 0.582], ["C", "2a", 0.1085, 0.0689, 0.8345], ["C", "2a", 0.1103, 0.5876, 0.7073], ["C", "2a", 0.1692, 0.9222, 0.1549], ["C", "2a", 0.1855, 0.9501, 0.0356], ["C", "2a", 0.2228, 0.3818, 0.3802], ["C", "2a", 0.2336, 0.0082, 0.8117], ["C", "2a", 0.2365, 0.4609, 0.7337], ["C", "2a", 0.2743, 0.8268, 0.2397], ["C", "2a", 0.3094, 0.8833, 0.009], ["C", "2a", 0.3305, 0.917, 0.8957], ["C", "2a", 0.3947, 0.7549, 0.2055], ["C", "2a", 0.4098, 0.7841, 0.095], ["C", "2a", 0.472, 0.237, 0.376], ["O", "2a", 0.0191, 0.1126, 0.4992], ["O", "2a", 0.1793, 0.7714, 0.5718], ["O", "2a", 0.2723, 0.7982, 0.3486], ["O", "2a", 0.3273, 0.1066, 0.5157], ["S", "2a", 0.3737, 0.2825, 0.4791]]}}, "measured": ["Measured at 291 K: a = 9.676 Å, b = 7.651 Å, c = 11.715 Å and β = 106.26° (You et al., Acta Crystallographica E, 2008; COD 2219670). The relaxed volume is 5.8% smaller. In the measured cell, the relaxed fractional coordinates put every atom but H within 0.18 Å of its measured place, and every H within 0.36 Å. A measured place of H is often rough, above all where it was found with X-rays, which hardly see H and put it too near the atom that it is bonded to."], "notes_on_the_results": {"notes": ["DFT reaches this structure both by itself and after a learned potential has taken the relaxation's first steps. No distortion of lower symmetry was looked for, except any that an order of spins or orbitals brings, so the crystal may be unstable against one.", "Its volume ends 6% smaller than in the measured structure from which it began. The calculation leaves out thermal and zero-point expansion.", "The strongest bonds, judged by their lengths, form chains, and the shortest contact between those is H–H at 2.38 Å. Between atoms other than H it is C–O at 3.11 Å.", "No moments survive from a start with parallel spins.", "The band gap is indirect, from the zone-boundary point k = (0.5, 0, 0) to Γ. The least direct gap lies at Γ. Here k is in the reciprocal axes of the conventional cell."]}, "run_times": {"relaxation_and_ground_state": ["The learned potential PET-MAD, first guess at the structure, which DFT may not use (80 atoms): 55 s on 4 vCPUs (AMD EPYC).", "r²SCAN+rVV10 single point, 2 runs (80 atoms, 12 k-points, spin-polarised): 21 s each on 16 vCPUs (AMD EPYC).", "r²SCAN+rVV10 relaxation, 5 runs (80 atoms): from 16 s (18 k-points, 2 steps) to 99 s (12 k-points, 16 steps) on 16 vCPUs, summing to 3.4 min.", "r²SCAN+rVV10 single point with band energies, 2 runs (80 atoms, 18 k-points): 19 s (bands at 10 k-points) and 45 s (bands at 60 k-points) on 16 vCPUs (AMD EPYC).", "Together these used 86 vCPU-minutes."]}}